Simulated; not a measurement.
{"formula": "H2SeO3", "space_group": "P2_12_12_1", "property": "band gap under pressure", "method": {"name": "r²SCAN+rVV10, from cells of slightly less and more volume with the shape and atoms relaxed, at 0 K", "program": "dft", "known_error": "In our tests of r²SCAN on nine mostly stiff crystals without moments, the gap's dE/d ln V was on average 1.0 eV from the measured one and its dE/dP 7 meV per GPa, though a soft crystal's error per GPa can be many times that."}, "notes": ["Its molecules, chains or layers are only weakly bound to one another, so the modulus, and any slope per GPa, is rough.", "The remaining notes are on the crystal's structure and ground state.", "In a crystal of molecules, the gap in r²SCAN+rVV10 was typically 35 to 45% narrower than by G₀W₀ in our tests."], "structure": {"cell": {"a": 5.063, "b": 5.756, "c": 8.999}, "sites": [["H", "4a", 0.06, 0.0548, 0.3682], ["H", "4a", 0.0953, 0.822, 0.7016], ["Se", "4a", 0.1374, 0.5057, 0.5399], ["O", "4a", 0.109, 0.8006, 0.5899], ["O", "4a", 0.1111, 0.8779, 0.8719], ["O", "4a", 0.1223, 0.5781, 0.1697]], "relaxed_in": "r²SCAN+rVV10", "starting_structure": "a calculated one from the Materials Project"}, "values": {"gap_slope_with_pressure_meV_per_GPa": -69.5, "gap_slope_with_log_volume_eV": 1.52, "least_direct_gap_slope_with_log_volume_eV": 1.29, "hydrostatic_bulk_modulus_GPa": 21.9}, "ground_state": {"method": "r²SCAN+rVV10", "program": "dft", "energy_above_hull_meV_per_atom": 0, "band_gap_eV": 4.91, "magnetic_order": "none"}, "notes_on_the_results": {"notes": ["With 2% less and more volume (steps of 0.02 in ln V), and the shape and atoms relaxed, the pressure changes by +0.46 and −0.41 GPa, which is a bulk modulus of 21.9 GPa. Each 1% of volume changes a by 0.12%, b by 0.59% and c by 0.29%.", "The r²SCAN+rVV10 gap changes by −30 meV when squeezed and by +31 meV when stretched, so dE/d ln V is 1.52 eV and dE/dP is −69.5 meV per GPa.", "The least direct gap changes by −26 meV when squeezed and by +25 meV when stretched, so its dE/d ln V is 1.29 eV and its dE/dP is −59.0 meV per GPa."]}, "run_times": {"this_property": ["r²SCAN+rVV10 relaxation in a fixed cell, 8 runs (24 atoms, 150 k-points): from 15 s (1 step) to 47 s (9 steps) on 16 vCPUs (AMD EPYC), summing to 3.7 min.", "r²SCAN+rVV10 single point with band energies, 3 runs (24 atoms, 36 k-points, bands at 64 k-points): 10 to 11 s each on 16 vCPUs (AMD EPYC), summing to 31 s.", "Together these used 67 vCPU-minutes."]}}